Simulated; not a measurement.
{"film": "amorphous In–Ga oxide (In:Ga = 1:1)", "defect": "an oxygen vacancy", "method": "Plane-wave PAW DFT in VASP 6.6.1, with the potentials In_d, Ga_d_GW, Zn, O and H, at 450 eV, in a periodic amorphous cell of about 72 metal atoms, made self-consistent at the one k-point (¼, ¼, ¼). Each run begins with a rough one in PBEsol, which in a charged cell gives a BRMIX warning, as it starts from neutral atoms. Every run is a single point at a structure that r²SCAN relaxed in our DFT code, in a cell that a learned potential had quenched. A defect's structure is a minimum from a search about one site. It needn't be the lowest there, nor its charge the stable one. The cell has one defect for about 100 O, and a uniform background cancels any charge. Its O are matched to the perfect film's by the least movement, which also names any vacant site, and a distance from the defect is from the nearest of that site and its H. r²SCAN and LAK are meta-GGAs, and HSE06 is a screened hybrid. A shift is a core electron's binding energy, as XPS sees it, less its element's mean in the perfect cell. An initial-state shift has no hole, and is that of the depth of r²SCAN's 1s level, for the metals too. A shift with the hole comes from the cost in total energy of taking an electron from one atom's O 1s, In 3d, Ga 2p or Zn 2p shell and out of the cell, while the valence electrons relax, without spin, and the atoms and the other core electrons are held. That cost less the 1s level's depth is set against its mean over eight O, or two atoms of that metal, drawn at random from the perfect cell, and the difference is added to the initial-state shift. A defect's cell is aligned with the perfect one on the levels of the half of the atoms that lie furthest from the defect. The atoms described are any hydroxyl's O, the nearest metal to any H on metal and, where electrons are trapped, the nearby metal or pair of metals whose spheres gain most s electrons in r²SCAN. Beside an H, those must also match the metals that hold the electrons in our DFT code. If that leaves no O or no metal, the most changed one is added, which is that within 4 Å whose 1s level the defect moves most, up or down. In, Ga and Zn count as bonded to O within 2.65, 2.35 and 2.5 Å, and to H within 2.45, 2.2 and 2.25, and H to O within 1.3.", "film's_making": "The film is modelled by 8 cubic, periodic and stoichiometric cells of 180 atoms, with no surface and no hydrogen of their own. A learned potential cooled each from a melt, at 10 K/ps from 1,900 to 700 K, at no pressure. r²SCAN relaxed the cells to zero pressure, though a cube keeps a shear stress of about 1 GPa, and aged them: it put a vacancy (neutral, and +2) or a proton at each O, or a hydride beside each metal atom, relaxed, undid that and relaxed again, and kept any form that was over 0.04 eV lower with no O–O or metal–metal bond. A wider search can still find lower ones. A sputtered or ALD film isn't made so, and its structure may differ.", "known_errors": "An initial-state shift can have the wrong sign beside a defect: in our first 450 or so defects, r²SCAN's hole added 0.4 to 1.0 eV at a hydroxyl, and took 0.3 to 1.0 eV from a metal with trapped electrons, 0.2 ± 0.1 from a hydride's metal and 0.1 ± 0.2 from an O beside a vacancy. Beside a charged defect that was alone, with no free carriers, the shifts would be roughly 0.2 eV higher for each positive charge and lower for each negative one, which can be 100% of them, and that isn't added. The few drawn atoms leave the zero of the shifts with a hole unsure by about 0.04 eV, or 8% of a shift of 0.5 eV. In five defects' cells, a cutoff of 600 eV or four k-points moved r²SCAN's shifts by at most 0.01 eV, or 2% of their mean size. Between gases, such shifts were within about 5% of those of PySCF with all electrons, though each metal had only two or three gases. No larger cell was tried, and no second code has repeated a film.", "lab_check": "Against hydroxyls' measured O 1s shifts in eight crystalline hydroxides and oxyhydroxides, r²SCAN's were 14% (0.16 eV) off on average, mostly too small, which passes our bar of 25%. LAK's and HSE06's were 12% off. In amorphous InGaZnO₄, ZnGa₂O₄ and ZnAl₂O₄, seven separations of O 1s from a metal's line, less the same in that metal's own oxide, were 92% (0.23 eV) off in r²SCAN, which misses that bar, though the sources themselves scatter by 0.1 to 0.3 eV. The shifts of metal–metal bonds in GaSe and InSe had the right sign and were 33% too small, but are too few for a test. No shift at a vacancy or a hydride was checked.", "series": "XPS shifts: oxygen vacancies in amorphous In–Ga oxide (In:Ga = 1:1)", "cell": {"name": "cell 7, site 116", "atoms_with_no_defect": "In36 Ga36 O108", "side_Å": 13.26, "film's_density_g/cm³": 6.02}, "charge": "+2", "metals_about_the_vacant_site_in_the_perfect_film": "Ga3", "atoms_within_4_Å_of_the_defect_or_described_below,_by_their_numbers_in_this_cell,_xyz_in_Å": "the vacant site: 0.00 0.00 0.00; O 167: 0.50 0.14 -1.79; Ga 68: -0.89 1.26 -1.23; O 151: 1.68 -0.56 0.94; Ga 41: 1.86 -0.75 -0.88; Ga 60: 0.32 -0.35 2.29; O 149: -1.87 1.61 0.45; O 161: -1.50 -0.63 2.37; O 141: 1.16 -2.37 -1.55; O 106: -2.18 0.37 -2.16; Ga 39: -2.80 0.36 1.45; O 90: -0.11 2.92 -1.45; O 133: 0.48 1.36 2.97; O 95: 1.99 2.57 0.81; O 136: -3.21 -1.13 0.35; In 15: -2.47 -1.74 -1.85; O 124: 0.89 -1.95 3.00; In 26: 0.15 -3.69 -0.30; Ga 55: 2.46 -2.06 1.92; In 4: 0.53 -1.47 -3.42; Ga 50: 0.71 3.06 2.15; O 160: 3.49 -0.77 -1.75", "atoms": [{"line": "O 1s of atom 160", "is": "the most changed O within 4 Å", "neighbours_(and_how_many_O_each_metal_has)": "Ga at 1.85 Å (4 O), In at 2.10 Å (5 O), In at 2.18 Å (6 O)", "from_the_defect_Å": 3.98, "in_the_perfect_film": "Ga at 1.93 Å (5 O), In at 2.05 Å (5 O), In at 2.17 Å (6 O)", "moved_from_there_Å": 0.05, "initial-state_shift_in_r²SCAN_eV": -0.06, "of_which_the_change_from_the_perfect_film_eV": 0.38, "shift_with_the_hole_eV": {"r²SCAN": -0.15, "LAK": -0.15, "HSE06": -0.15}}, {"line": "In 3d of atom 4", "is": "the most changed metal within 4 Å", "neighbours": "O at 2.06, 2.10, 2.15, 2.17 and 2.29 Å; nearest metal Ga at 2.96 Å", "from_the_defect_Å": 3.76, "in_the_perfect_film": "O at 2.07, 2.10, 2.11, 2.14 and 2.19 Å; nearest metal Ga at 3.01 Å", "moved_from_there_Å": 0.23, "initial-state_shift_in_r²SCAN_eV": 0.26, "of_which_the_change_from_the_perfect_film_eV": 0.41, "shift_with_the_hole_eV": {"r²SCAN": 0.18, "LAK": 0.2, "HSE06": 0.19}}], "other_atoms_within_4_Å": {"columns": "the atom (and its neighbours), its distance from the defect in Å, its initial-state shift in r²SCAN, and the change in that from the perfect film, in eV", "rows": ["O 167 (InGa2) 1.87 -0.02 0.31", "Ga 68 (4 O) 1.98 0.30 0.39", "O 151 (Ga3) 2.00 0.56 0.22", "Ga 41 (4 O, was 5 O) 2.19 -0.12 -0.10", "Ga 60 (4 O) 2.34 0.32 0.25", "O 149 (InGa2) 2.51 0.73 0.23", "O 161 (In2Ga2) 2.88 0.49 0.29", "O 141 (In2Ga) 3.06 -0.27 0.10", "O 106 (In2Ga) 3.10 -0.15 -0.09", "Ga 39 (4 O) 3.17 0.60 0.13", "O 90 (InGa2) 3.26 0.23 0.14", "O 133 (Ga3) 3.30 0.38 -0.11", "O 95 (InGa2) 3.35 0.28 0.18", "O 136 (In3Ga) 3.42 0.78 0.15", "In 15 (5 O) 3.55 0.14 -0.02", "O 124 (Ga3) 3.68 -0.38 -0.13", "In 26 (5 O) 3.71 -0.14 -0.07", "Ga 55 (5 O) 3.74 -0.20 0.04", "Ga 50 (4 O) 3.81 0.33 0.01"]}, "initial-state_shifts_in_r²SCAN_of_the_cell's_107_O": {"mean_change_from_the_perfect_film_of_the_12_within_4_Å_eV": 0.14, "greatest_eV": {"here": 1.17, "at_the_same_sites_in_the_perfect_film": 1.08}, "number_over_+0.8_eV": {"here": 5, "at_the_same_sites_in_the_perfect_film": 2}}, "rough_addition_to_the_shifts_beside_the_defect_if_it_were_alone,_with_no_background_or_free_carriers,_as_a_point_charge_in_the_film's_calculated_static_permittivity_eV": 0.39, "mean_seconds_for_one_hole_on_16_vCPUs,_with_the_last_two_starting_from_r²SCAN's_orbitals": {"the start in PBEsol": 242, "r²SCAN": 402, "LAK": 524, "HSE06": 2473}, "run_times": ["r²SCAN ground state, with core levels and field gradients, in VASP, 2 runs (179 to 180 atoms): 495 to 663 s each on 16 vCPUs (AMD EPYC).", "single points with a core hole in r²SCAN, then LAK, then HSE06, in VASP, 2 runs (179 atoms): 3,588 to 3,697 s each on 16 vCPUs (AMD EPYC).", "LAK ground state, with core levels and field gradients, in VASP (179 atoms): 732 s on 16 vCPUs (Intel Xeon).", "HSE06 ground state, with core levels and field gradients, in VASP (179 atoms): 3,161 s on 16 vCPUs (AMD EPYC)."]}